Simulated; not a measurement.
{"formula": "K3BiO3", "space_group": "I-43m", "property": "refractive index and optical absorption", "method": {"name": "r²SCAN by independent particles, moved to HSE06's gap, without excitons, local fields, phonons or spin–orbit coupling", "program": "dft", "known_error": "In our tests on 54 crystals with direct gaps over 1.2 eV, it missed the refractive index measured below the gap by 3% on average, while Abbe numbers were about a quarter too high, and absorption near the edge was often only half the measured."}, "notes": ["If p, d or f levels of Bi form a band edge, spin–orbit coupling mixes them, which can brighten a weak or forbidden transition, though not one that parity forbids.", "Coordinates of k are in the reciprocal axes of the conventional cell.", "The remaining notes are on the crystal's structure and ground state.", "With spin–orbit coupling a gap in r²SCAN is usually too narrow, so it needn't be nearer the real one than the gap without."], "caution": "Some of these results are doubtful; see the notes after them.", "values": {"refractive_index_at_long_wavelengths": 1.79, "electronic_permittivity": 3.22, "refractive_index_at_589_nm": 1.85, "abbe_number": 18, "onset_of_direct_absorption_at_1_per_μm_eV": 4.1, "onset_above_band_gap_eV": 0.02, "onset_of_direct_absorption_at_10_per_μm_eV": 4.12, "direct_absorption_at_589_nm_per_μm": 0, "efficiency_of_an_ideal_solar_cell_0.5_μm_thick_by_direct_absorption_percent": 0.0}, "structure": {"cell": {"a": 10.69}, "sites": [["K", "24g", 0.1217, 0.1217, 0.3944], ["Bi", "8c", 0.3522, 0.3522, 0.3522], ["O", "24g", 0.1321, 0.1321, 0.6592]], "relaxed_in": "r²SCAN", "starting_structure": "a calculated one from the Materials Project"}, "ground_state": {"method": "r²SCAN", "program": "dft", "energy_above_hull_meV_per_atom": 0, "magnetic_order": "none"}, "notes_on_the_results": {"notes": ["Every transition is moved up by 0.73 eV, which makes the least direct gap 4.10 eV, as in HSE06. The band gap in HSE06 is 4.08 eV, and without phonons nothing is absorbed between the two.", "The transition across r²SCAN's least direct gap, at a point near k = (0.52, 0.46, 0.41), is weak: its Kane energy 2|p|²/m is 0.58 eV, as a mean over polarisations. Several states lie at each end, and the Kane energy is summed over those at one end. The first transition at that point whose mean Kane energy is 1 eV or more lies 0.77 eV higher. But absorption is strong just above that gap, so the transition across the least direct gap doesn't describe the edge.", "Up to 11 eV, the mean ε₂, smoothed, has 6 peaks, of which the lowest in energy and the most prominent are 3.2 at 4.2 eV, 3.3 at 4.9 eV, 5.9 at 6.7 eV and 3.1 at 8.8 eV.", "Spin–orbit coupling, which is left out, narrows the least direct gap by 0.14 eV, and may move the onsets by as much.", "The onsets share the error of HSE06's gap. In our tests on crystals other than halides to which it gave 4 to 6 eV, HSE06 missed 14 measured band gaps by 0.4 eV on average, nearly always too narrow, and 28 edges of absorption by as much, either way.", "The remaining notes are on the crystal's structure and ground state.", "Learned potentials relaxed some other structures of this formula and put them higher, and DFT didn't calculate them, so one may still be lower.", "Without spin–orbit coupling, a wide gap in r²SCAN of an oxide of Bi is typically within about 10% of the measured edge of absorption."]}, "run_times": {"this_property": ["HSE06 single point with band energies (28 atoms, 2×2×2 k-mesh, bands at 2 k-points): 49 s on 16 vCPUs (AMD EPYC).", "r²SCAN single point with independent-particle optics, 2 runs (28 atoms, 3×3×3 k-mesh): 36 s (1 k-point for the optics, 53 empty bands) and 6.5 min (115 empty bands) on 4 vCPUs (AMD EPYC).", "Together these used 41 vCPU-minutes."]}}